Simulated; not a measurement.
{"formula": "SrScMg2In4", "space_group": "R-3m", "property": "optical response and colour of a metal", "method": {"name": "r²SCAN", "program": "dft", "known_error": "In our tests on 21 metals, its reflectance near 633 nm missed the measured one by 4 percentage points in the median, but by 19 to 28 in copper, TiN and AuAl₂, and in an earlier test by 38 in VN."}, "notes": ["The spectrum is that of independent particles, without local fields or spin–orbit coupling. The free electrons' damping isn't calculated, but taken as 0.1 eV. The transitions between bands are smeared by 0.1 eV, and their lifetimes, which would smooth peaks and dips, are left out.", "A reflectance is a flat surface's at normal incidence, and the colour is that of its mirror reflection in daylight. They and ε are means over polarisations. The film is free-standing and has that mean ε, and the sunlight is AM1.5G. The sphere is far smaller than the wavelength, and a value for a range is a mean over photon energy. The dip is the lowest clear local minimum from 390 to 750 nm, and its place is only rough.", "The lowest plasmon is taken as the first energy at which ε₁ rises through zero with an ε₂ under 2, or under 5 if that zero is sharp. The strongest peak of energy loss can lie far higher. Over 8 eV ε₁ often grazes zero, so the plasmon can be many eV wide, and another zero could have counted. Its energy hasn't been tested against measurement."], "structure": {"cell": {"a": 4.836, "c": 31.584}, "sites": [["Sr", "3a", 0, 0, 0], ["Sc", "3b", 0, 0, 0.5], ["Mg", "6c", 0, 0, 0.2335], ["In", "6c", 0, 0, 0.1268], ["In", "6c", 0, 0, 0.3999]], "relaxed_in": "r²SCAN", "starting_structure": "a calculated one from the Alexandria database"}, "values": {"unscreened_plasma_energy_of_free_electrons_eV": 3.53, "least_unscreened_plasma_energy_over_polarisations_eV": 3.04, "polarisation_of_plasmon_and_onset": "across c", "lowest_plasmon_eV": 11.13, "interband_onset_eV": null, "reflectance_percent": {"450 nm": 58, "550 nm": 62, "633 nm": 57, "650 nm": 57}, "permittivity_at_633_nm": {"ε1": -0.42, "ε2": 24}, "dip_in_reflectance": {"wavelength_nm": 650, "reflectance_percent": 57}, "interband_ε2": {"0.5 eV": 46, "0.75 eV": 24, "1 eV": 30, "1.25 eV": 31, "1.5 eV": 33, "2 eV": 25, "3 eV": 15, "5 eV": 4.6}, "plasmonic_quality_−ε1/ε2_at_633_nm": 0.02, "colour_CIELAB": {"L*": 82, "a*": -3, "b*": 2, "C*": 4}, "sunlight_absorbed_by_an_opaque_piece_percent": 39, "daylight_through_a_10_nm_film_percent": 18, "width_of_hyperbolic_range_eV": 0.0, "absorption_of_a_small_sphere_in_water_um2_per_um3": {"400 to 700 nm": 14, "700 to 1350 nm": 4.4}, "mean_interband_ε2_from_800_to_2500_nm": 31}, "ground_state": {"method": "r²SCAN", "program": "dft", "energy_above_hull_meV_per_atom": 102, "magnetic_order": "none"}, "notes_on_the_results": {"notes": ["The free electrons' plasma energy is 3.53 eV (3.8 across c and 3.0 along c). The plasmon is given for light polarised across c, where the crystal conducts best. That polarisation's ε₁ first rises through zero at 0.96 eV, but with an ε₂ of 30 that is too damped to count as a plasmon. The lowest zero that is sharp, or has little loss, is the plasmon at 11.13 eV.", "Up to 8 eV, the mean ε₂ of the transitions between bands has a local peak of 33 at 1.4 eV. For light polarised across c, the ε₂ of the transitions between bands is already over 1 at 0.3 eV, the lowest energy that is looked at, so no onset is given. A clear window, in which it stays under 1 just above the plasmon, is looked for only where the plasmon lies under 5 eV.", "At 633 nm, by axis, ε is 0.29 + 26i across c and −1.8 + 21i along c.", "The absorption of a small sphere of it in water has no strong, clear peak between 0.5 and 5 eV, but rises to 110 μm² per μm³ by 5 eV. The sphere's plasmon needs ε₁ near −3.5 and a small ε₂.", "From 0.50 eV to 0.96 eV, ε₁ is negative for one polarisation and positive for another, and that is the widest of several such stretches. But to count as hyperbolic it has to be larger in size than ε₂ in both, and no such range is 0.05 eV wide. Within that stretch it comes nearest at 0.75 eV, where ε is −15 + 29i across c and 11 + 23i along c."]}, "run_times": {"this_property": ["r²SCAN single point with independent-particle optics (8 atoms, 392 k-points, 117 bands, k·p interpolation between the k-points): 2.0 min on 4 vCPUs (Intel Xeon)."]}}